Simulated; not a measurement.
{"formula": "SrCa2Sb2", "space_group": "P-3m1", "property": "refractive index and optical absorption", "method": {"name": "r²SCAN+rVV10 by independent particles, moved to HSE06's gap, without excitons, local fields, phonons or spin–orbit coupling", "program": "dft", "known_error": "In our tests on 54 crystals with direct gaps over 1.2 eV, it missed the refractive index measured below the gap by 3% on average, while Abbe numbers were about a quarter too high, and absorption near the edge was often only half the measured."}, "notes": ["If p, d or f levels of Sb form a band edge, spin–orbit coupling mixes them, which can brighten a weak or forbidden transition, though not one that parity forbids.", "The onsets share the error of HSE06's gap. In our tests on 150 semiconductors to which it gave 1 to 4 eV, HSE06 missed the measured gap by 0.3 eV on average, and was up to about 1 eV too narrow in ionic ones.", "The remaining notes are on the crystal's structure and ground state.", "The gap in r²SCAN+rVV10 is typically 20 to 30% too narrow, by our tests."], "caution": "Some of these results are doubtful; see the notes after them.", "values": {"refractive_index_at_long_wavelengths": 2.7, "electronic_permittivity": 7.31, "refractive_index_at_589_nm": 3.25, "refractive_index_at_589_nm_by_polarisation": {"across c": 3.21, "along c": 3.32}, "birefringence_at_long_wavelengths": 0.057, "birefringence_at_589_nm": 0.11, "abbe_number": null, "onset_of_direct_absorption_at_1_per_μm_eV": 2.42, "onset_above_band_gap_eV": 0.7, "onset_of_direct_absorption_at_10_per_μm_eV": 2.51, "direct_absorption_at_589_nm_per_μm": 0, "efficiency_of_an_ideal_solar_cell_0.5_μm_thick_by_direct_absorption_percent": 9.2}, "structure": {"cell": {"a": 5.117, "c": 7.925}, "sites": [["Sr", "1a", 0, 0, 0], ["Ca", "2d", "1/3", "2/3", 0.3538], ["Sb", "2d", "1/3", "2/3", 0.7624]], "relaxed_in": "r²SCAN+rVV10", "starting_structure": "a calculated one, made by putting other elements into a structure from the Materials Project or the Crystallography Open Database and relaxing it with the learned potential PET-OMat"}, "ground_state": {"method": "r²SCAN+rVV10", "program": "dft", "energy_above_hull_meV_per_atom": 0, "magnetic_order": "none"}, "notes_on_the_results": {"notes": ["Every transition is moved up by 0.23 eV, which makes the least direct gap 2.42 eV, as in HSE06. The band gap in HSE06 is 1.73 eV, and without phonons nothing is absorbed between the two.", "The transition across r²SCAN+rVV10's least direct gap, at M, is forbidden or nearly so: its Kane energy 2|p|²/m is under 0.01 eV. The first transition at that point whose mean Kane energy is 1 eV or more lies 0.03 eV higher. But absorption is strong just above that gap, so the transition across the least direct gap doesn't describe the edge.", "The polarisations' onsets lie close together: their spread, from where one reaches 1 per μm to where all do, is 0.03 eV.", "Up to 9 eV, the mean ε₂, smoothed, has peaks of 13 at 3.3 eV and 11 at 4.5 eV.", "The mean index rises by 0.9531 from 656 to 486 nm, for an Abbe number of 2.4, which doesn't count, since the crystal absorbs at or near those wavelengths.", "Sunlight (AM1.5G) offers 21.7 mA/cm² above the band gap of 1.73 eV, of which a film 500 nm thick on a mirror, with no reflection at its front, absorbs 7.2 by direct transitions. With only the radiative loss of a perfect absorber with that gap, a film's efficiency would be 9.2%. With so indirect a gap a real film also absorbs with a phonon's help, as silicon does, and could be far more efficient.", "Spin–orbit coupling, which is left out, narrows the least direct gap by 0.08 eV, and may move the onsets by as much."]}, "run_times": {"this_property": ["HSE06 single point with band energies (5 atoms, 108 k-points, bands at 2 k-points): 20 s on 16 vCPUs (AMD EPYC).", "r²SCAN+rVV10 single point with independent-particle optics, 2 runs (5 atoms, 144 k-points): 14 s (1 k-point for the optics, 26 empty bands) and 3.2 min (47 empty bands) on 4 vCPUs (AMD EPYC).", "Together these used 19 vCPU-minutes."]}}